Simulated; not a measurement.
{"subject": "A step of wet etching: the Si–O bond of SiF₃–OSiH₃, attacked in water by H₂PO₄⁻, with 3 further water molecules", "context": "The cluster is a free molecule that stands for one site of SiO₂, with no lattice to hold it. The etchant is met in hot phosphoric acid. Clusters and etchants are crossed systematically, so this needn't be a workable etch, and one step's rate isn't a film's etch rate.", "cluster_smiles": "F[Si:1](F)(F)[O:2][SiH3]", "etchant_smiles": "[O-:3]P(O)(O)=O", "numbered_atoms": "1 is the centre, 2 leaves it, and 3 or an atom like it attacks. Protons on N, O, S and halogens are free to move, so the names are of the starting forms.", "total_charge": -1, "method": {"search": "A learned potential (OrbMol-v2), with a correction for the solvent that we fitted to DFT, searched at random for the complexes, intermediates and saddles, with protons passing directly or by way of the other molecules. It kept only paths on which the named etchant breaks the named bond, though a water may bind the centre too, and which leave the cluster's other bonds whole. So an attack by another of the molecules, on another bond or on a capping group may be faster. Most of that search ran on a quicker network that we taught to copy the potential, which then refined the lowest. All structures are closed shells, so no path by way of radicals, or of the solid's own electrons and holes, was searched.", "structures_and_vibrations": "B3LYP-D4 in PySCF, in a C-PCM continuum of water with SMD's radii (but at least 2 Å for metals), then converged the lowest candidates, followed each saddle downhill to both its ends by relaxations in short steps, and gave the vibrations, by differences of its forces. Its basis is def2-SVP on H to F, and def2-TZVP on heavier atoms without the main groups' f functions, with diffuse functions on N, chalcogens and halogens. Every structure, vibration and energy here is from DFT or beyond. ", "energies": "Final energies are single points by PySCF, in the def2-TZVPD basis with density fitting, in SMD's continuum of water at 25 °C, with SMD18's radii for Br and I and at least 2 Å for each metal. Elements past Kr have def2's scalar-relativistic core potentials, and there is no other relativity, no spin–orbit coupling and no counterpoise correction. The second continuum is C-PCM, with 1.2 times the van der Waals radii (1.32 Å for H, and at least 2.4 Å for metals) and no surface tensions. The values in a vacuum are on the same structures. There most ions with two or more negative charges don't bind their last electrons, which only the basis holds in. CCSD(T) is a composite estimate of its basis limit in a vacuum, with ωB97M-V's solvation energy added: Hartree–Fock in quadruple zeta, MP2's correlation extrapolated from triple and quadruple zeta (both by PySCF), and Psi4's DLPNO-CCSD(T) less its local MP2 in triple zeta, with its normal cut-offs, but for a tight one on pairs and looser ones on triples. The bases are jun-cc-pV(n+d)Z for H, B to F and Al to Cl, cc-pwCVnZ for the d block, and aug-cc-pwCVnZ less its highest diffuse shell for the heavier p block, with core potentials from Cu on. The d block's outer cores and the heavier p block's d shells are correlated, and other cores are frozen. On 14 small reactions of ours, the local approximation was 0.014 eV (0.6% of their mean size) from canonical CCSD(T) on average, and at most 0.04 eV (3%), and bound every complex a little too weakly.", "charges_and_bond_orders": "Charges, Wiberg's bond orders (both in intrinsic atomic orbitals) and frontier levels are ωB97M-V's in SMD. Atoms are numbered by their lines in that point's own structure, and angles are in degrees.", "free_energies": "A free energy adds to each method's energy the zero-point and thermal terms of a rigid rotor and harmonic oscillator, with Grimme's free-rotor entropy for soft modes, at 1 mol/L. Each state is the lowest arrangement that was found for it, with no symmetry number or entropy of conformers, so values are for one bond. Changes of conformer and of hydrogen bonds, the moves of protons away from an intermediate's centre or within the reactants' and products' complexes, and a metal's uptake of water are all taken to be fast.", "barriers_and_rates": "The barrier is the largest rise in free energy along the path, from the separate reactants, their complex, or any intermediate that is reached before that rise's top. B3LYP-D4, with estimated thermal terms, judges which minima off the path are so reached. But where such a minimum seemed deep enough to raise the barrier, and its way in lay within about 30 kJ/mol of that top, ωB97M-V at 25 °C settles it for all methods. Every method's barrier is along the path that is lowest by ωB97M-V, which needn't be its own lowest. Rates are Eyring's, with no tunnelling or recrossing. The continuum is that of pure water at 25 °C at every temperature, which is a rough stand-in for a hot or concentrated bath, and its own entropy is counted in the energy. Bringing molecules together costs a gas's entropy here, so a barrier from the separate reactants probably grows too fast with temperature, by roughly 15 kJ/mol in 100 K, and these rates give no reliable activation energy."}, "known_errors": "These calculations missed their check against measurements, in every method. On 31 measured rates of molecules in water, ωB97M-V's barriers are 13 kJ/mol (17%) off on average, which is over a hundredfold in rate. It orders 49 of 53 clearly different pairs of molecules' rates rightly, but its differences are about as far off as the measured ones are large. Against 19 etch rates of Si, Ge and their compounds, each taken as one site's barrier, it's 27 kJ/mol (30%) off, and orders only 16 of 21 clear pairs rightly, so it doesn't predict selectivities. Its 22 activation energies are 30 kJ/mol (51%) too low on average. No molecule tested an oxidation, fluoride's attack on Si, or any bond of Si or Ge but Si–O, and nothing tested HfO₂, ZrO₂, a low-k film or any III–V compound but AlN. For Si–O bonds, ωB97M-V's barriers are 13 kJ/mol (19%) too high on average for four methylsiloxanes with H₃O⁺ and OH⁻, but 30 (30%) too low against six etch rates of silica. In our own tests, three new searches in place of the one, with an earlier and less thorough way of following them up, moved 102 barriers by 4 kJ/mol (6%) on average, 13 of them by over 10, and by at most 26. Converging and vibrating the structures again in a triple-zeta basis on every atom moved 21 smaller cases' barriers by 1.2 kJ/mol (1.4%) on average, and by at most 4. The forces leave out the grid's response. Adding it, on a finer grid, moved 34 structures' free energies by 0.3 kJ/mol on average (0.4% of a typical barrier), and by at most 3.", "separate_reactants": {"about": "The zero of every level is the cluster alone at 1 mol/L, and the etchant together with its waters at 1 mol/L, each in the continuum.", "cluster": {"centre": "Si2", "centre's_charge": 2.16, "centre's_neighbours": [{"atoms": "Si2–O5", "group": "O(Si), which leaves", "length_ang": 1.569, "bond_order": 0.81, "charge": -1.02, "hydrogen_bonds_accepted": 0}, {"atoms": "Si2–F1", "group": "F", "length_ang": 1.585, "bond_order": 0.66, "charge": -0.57, "hydrogen_bonds_accepted": 0, "angle_from_the_leaving_atom": 112}, {"atoms": "Si2–F3", "group": "F", "length_ang": 1.586, "bond_order": 0.66, "charge": -0.57, "hydrogen_bonds_accepted": 0, "angle_from_the_leaving_atom": 112}, {"atoms": "Si2–F4", "group": "F", "length_ang": 1.586, "bond_order": 0.66, "charge": -0.57, "hydrogen_bonds_accepted": 0, "angle_from_the_leaving_atom": 112}], "highest_filled_eV": -11.712, "lowest_empty_eV": 0.612}, "etchant_with_its_waters": {"molecules": "H₂PO₄⁻ + 3 H₂O", "highest_filled_eV": -10.132}}, "mechanism": "associative: the centre takes a new group, and the bond breaks afterwards", "lowest_path_found": [{"point": "the reactants' complex", "molecules": "Si₂H₃OF₃ + H₂PO₄⁻ + 3 H₂O", "free_energy_at_25_C_kJ_per_mol": {"ωB97M-V": 21.6, "PBE0-D3(BJ)": 25.8, "r²SCAN-D4": 20.3, "LC-ωPBE-D3(BJ)": 24.4, "ωB97M-V in C-PCM": 27.4}, "energy_without_thermal_terms_by_ωB97M-V_kJ_per_mol": -32.8, "centre": "Si2", "centre's_charge": 2.12, "centre's_neighbours": [{"atoms": "Si2–O5", "group": "O(Si), which leaves", "length_ang": 1.581, "bond_order": 0.8, "charge": -1.02, "hydrogen_bonds_accepted": 0}, {"atoms": "Si2–F1", "group": "F", "length_ang": 1.596, "bond_order": 0.64, "charge": -0.58, "hydrogen_bonds_accepted": 0, "angle_from_the_leaving_atom": 108}, {"atoms": "Si2–F3", "group": "F", "length_ang": 1.585, "bond_order": 0.66, "charge": -0.56, "hydrogen_bonds_accepted": 0, "angle_from_the_leaving_atom": 115}, {"atoms": "Si2–F4", "group": "F", "length_ang": 1.586, "bond_order": 0.66, "charge": -0.56, "hydrogen_bonds_accepted": 0, "angle_from_the_leaving_atom": 116}]}, {"point": "held point 1", "what": "No lower saddle was found for this part, in which Si2–O7 forms. In its place this is the structure relaxed with Si2–O7 held apart, from which DFT falls to the bonded side when it's let go.", "force_left_on_that_bond_eV_per_ang": 0.12, "free_energy_at_25_C_kJ_per_mol": {"ωB97M-V": 23.3, "PBE0-D3(BJ)": 25.8, "r²SCAN-D4": 21.6, "LC-ωPBE-D3(BJ)": 24.6, "ωB97M-V in C-PCM": 27.3}, "energy_without_thermal_terms_by_ωB97M-V_kJ_per_mol": -29.6, "centre": "Si2", "centre's_charge": 2.13, "centre's_neighbours": [{"atoms": "Si2–O5", "group": "O(Si), which leaves", "length_ang": 1.574, "bond_order": 0.81, "charge": -1.02, "hydrogen_bonds_accepted": 0}, {"atoms": "Si2–F1", "group": "F", "length_ang": 1.585, "bond_order": 0.66, "charge": -0.56, "hydrogen_bonds_accepted": 0, "angle_from_the_leaving_atom": 114}, {"atoms": "Si2–F3", "group": "F", "length_ang": 1.584, "bond_order": 0.66, "charge": -0.57, "hydrogen_bonds_accepted": 0, "angle_from_the_leaving_atom": 113}, {"atoms": "Si2–F4", "group": "F", "length_ang": 1.589, "bond_order": 0.66, "charge": -0.57, "hydrogen_bonds_accepted": 0, "angle_from_the_leaving_atom": 110}, {"atoms": "Si2–O7", "group": "O(P)", "length_ang": 3.366, "bond_order": 0, "charge": -1.06, "hydrogen_bonds_accepted": 1, "angle_from_the_leaving_atom": 68}]}, {"point": "intermediate 1", "what": "an adduct", "molecules": "Si₂H₅PO₅F₃⁻ + 3 H₂O", "free_energy_at_25_C_kJ_per_mol": {"ωB97M-V": -19.0, "PBE0-D3(BJ)": -15.4, "r²SCAN-D4": -21.2, "LC-ωPBE-D3(BJ)": -20.5, "ωB97M-V in C-PCM": -25.4}, "energy_without_thermal_terms_by_ωB97M-V_kJ_per_mol": -80.5, "centre": "Si2", "centre's_charge": 2.0, "centre's_neighbours": [{"atoms": "Si2–O5", "group": "O(Si), which leaves", "length_ang": 1.642, "bond_order": 0.71, "charge": -1.02, "hydrogen_bonds_accepted": 0}, {"atoms": "Si2–F1", "group": "F", "length_ang": 1.697, "bond_order": 0.5, "charge": -0.62, "hydrogen_bonds_accepted": 1, "angle_from_the_leaving_atom": 92}, {"atoms": "Si2–F3", "group": "F", "length_ang": 1.726, "bond_order": 0.48, "charge": -0.62, "hydrogen_bonds_accepted": 1, "angle_from_the_leaving_atom": 92}, {"atoms": "Si2–F4", "group": "F", "length_ang": 1.63, "bond_order": 0.61, "charge": -0.59, "hydrogen_bonds_accepted": 0, "angle_from_the_leaving_atom": 121}, {"atoms": "Si2–O7", "group": "O(P)", "length_ang": 1.691, "bond_order": 0.61, "charge": -0.97, "hydrogen_bonds_accepted": 0, "angle_from_the_leaving_atom": 120}]}, {"point": "saddle 1", "what": "Between the two ends of its descents, Si2–O13 forms.", "unstable_mode_per_cm": "76i", "that_mode_mostly_changes": ["Si2–O13"], "free_energy_at_25_C_kJ_per_mol": {"ωB97M-V": -2.6, "PBE0-D3(BJ)": 6.0, "r²SCAN-D4": -2.2, "LC-ωPBE-D3(BJ)": -2.5, "ωB97M-V in C-PCM": -5.2}, "energy_without_thermal_terms_by_ωB97M-V_kJ_per_mol": -58.5, "centre": "Si2", "centre's_charge": 1.98, "centre's_neighbours": [{"atoms": "Si2–O5", "group": "O(Si), which leaves", "length_ang": 1.644, "bond_order": 0.68, "charge": -1.03, "hydrogen_bonds_accepted": 0}, {"atoms": "Si2–F1", "group": "F", "length_ang": 1.689, "bond_order": 0.52, "charge": -0.6, "hydrogen_bonds_accepted": 1, "angle_from_the_leaving_atom": 98}, {"atoms": "Si2–F3", "group": "F", "length_ang": 1.649, "bond_order": 0.59, "charge": -0.61, "hydrogen_bonds_accepted": 0, "angle_from_the_leaving_atom": 106}, {"atoms": "Si2–F4", "group": "F", "length_ang": 1.692, "bond_order": 0.52, "charge": -0.62, "hydrogen_bonds_accepted": 0, "angle_from_the_leaving_atom": 99}, {"atoms": "Si2–O7", "group": "O(P)", "length_ang": 1.724, "bond_order": 0.57, "charge": -0.98, "hydrogen_bonds_accepted": 0, "angle_from_the_leaving_atom": 106}, {"atoms": "Si2–O13", "group": "OH₂", "length_ang": 2.932, "bond_order": 0.07, "charge": -0.8, "hydrogen_bonds_accepted": 0, "angle_from_the_leaving_atom": 178}]}, {"point": "intermediate 2", "what": "an adduct", "molecules": "Si₂H₇PO₆F₃⁻ + 2 H₂O", "free_energy_at_25_C_kJ_per_mol": {"ωB97M-V": -19.0, "PBE0-D3(BJ)": -11.8, "r²SCAN-D4": -21.1, "LC-ωPBE-D3(BJ)": -22.3, "ωB97M-V in C-PCM": -23.9}, "energy_without_thermal_terms_by_ωB97M-V_kJ_per_mol": -90.0, "centre": "Si2", "centre's_charge": 1.94, "centre's_neighbours": [{"atoms": "Si2–O5", "group": "O(Si), which leaves", "length_ang": 1.75, "bond_order": 0.54, "charge": -1.01, "hydrogen_bonds_accepted": 1}, {"atoms": "Si2–F1", "group": "F", "length_ang": 1.7, "bond_order": 0.5, "charge": -0.6, "hydrogen_bonds_accepted": 1, "angle_from_the_leaving_atom": 93}, {"atoms": "Si2–F3", "group": "F", "length_ang": 1.677, "bond_order": 0.53, "charge": -0.64, "hydrogen_bonds_accepted": 0, "angle_from_the_leaving_atom": 174}, {"atoms": "Si2–F4", "group": "F", "length_ang": 1.691, "bond_order": 0.51, "charge": -0.63, "hydrogen_bonds_accepted": 0, "angle_from_the_leaving_atom": 90}, {"atoms": "Si2–O7", "group": "O(P)", "length_ang": 1.775, "bond_order": 0.51, "charge": -0.99, "hydrogen_bonds_accepted": 0, "angle_from_the_leaving_atom": 91}, {"atoms": "Si2–O13", "group": "OH₂", "length_ang": 1.913, "bond_order": 0.39, "charge": -0.69, "hydrogen_bonds_accepted": 0, "angle_from_the_leaving_atom": 88}]}, {"point": "saddle 2", "what": "Between the two ends of its descents, H19 moves from O13 to O9 and H20 moves from O10 to O12.", "unstable_mode_per_cm": "626i", "that_mode_mostly_changes": ["O13–H19", "O9–H19"], "free_energy_at_25_C_kJ_per_mol": {"ωB97M-V": 4.1, "PBE0-D3(BJ)": 4.1, "r²SCAN-D4": -10.2, "LC-ωPBE-D3(BJ)": -3.7, "ωB97M-V in C-PCM": 3.0}, "energy_without_thermal_terms_by_ωB97M-V_kJ_per_mol": -55.3, "centre": "Si2", "centre's_charge": 1.93, "centre's_neighbours": [{"atoms": "Si2–O5", "group": "O(Si), which leaves", "length_ang": 1.79, "bond_order": 0.5, "charge": -0.98, "hydrogen_bonds_accepted": 1}, {"atoms": "Si2–F1", "group": "F", "length_ang": 1.687, "bond_order": 0.52, "charge": -0.64, "hydrogen_bonds_accepted": 0, "angle_from_the_leaving_atom": 92}, {"atoms": "Si2–F3", "group": "F", "length_ang": 1.7, "bond_order": 0.5, "charge": -0.63, "hydrogen_bonds_accepted": 0, "angle_from_the_leaving_atom": 90}, {"atoms": "Si2–F4", "group": "F", "length_ang": 1.718, "bond_order": 0.49, "charge": -0.61, "hydrogen_bonds_accepted": 1, "angle_from_the_leaving_atom": 177}, {"atoms": "Si2–O7", "group": "O(P)", "length_ang": 1.788, "bond_order": 0.5, "charge": -0.99, "hydrogen_bonds_accepted": 0, "angle_from_the_leaving_atom": 89}, {"atoms": "Si2–O13", "group": "OH", "length_ang": 1.822, "bond_order": 0.48, "charge": -0.81, "hydrogen_bonds_accepted": 1, "angle_from_the_leaving_atom": 91}], "other_changing_bonds": [{"atoms": "O9–H19", "length_ang": 1.161, "bond_order": 0.47}, {"atoms": "O10–H20", "length_ang": 1.435, "bond_order": 0.24}, {"atoms": "O12–H20", "length_ang": 1.065, "bond_order": 0.58}, {"atoms": "O13–H19", "length_ang": 1.259, "bond_order": 0.37}]}, {"point": "intermediate 3", "what": "an adduct", "molecules": "Si₂H₇PO₆F₃⁻ + 2 H₂O", "free_energy_at_25_C_kJ_per_mol": {"ωB97M-V": 2.2, "PBE0-D3(BJ)": 6.7, "r²SCAN-D4": -5.3, "LC-ωPBE-D3(BJ)": -2.0, "ωB97M-V in C-PCM": -9.5}, "energy_without_thermal_terms_by_ωB97M-V_kJ_per_mol": -59.8, "centre": "Si2", "centre's_charge": 1.92, "centre's_neighbours": [{"atoms": "Si2–O5", "group": "O(Si), which leaves", "length_ang": 1.8, "bond_order": 0.49, "charge": -0.98, "hydrogen_bonds_accepted": 1}, {"atoms": "Si2–F1", "group": "F", "length_ang": 1.701, "bond_order": 0.5, "charge": -0.63, "hydrogen_bonds_accepted": 0, "angle_from_the_leaving_atom": 90}, {"atoms": "Si2–F3", "group": "F", "length_ang": 1.695, "bond_order": 0.51, "charge": -0.65, "hydrogen_bonds_accepted": 0, "angle_from_the_leaving_atom": 176}, {"atoms": "Si2–F4", "group": "F", "length_ang": 1.735, "bond_order": 0.47, "charge": -0.61, "hydrogen_bonds_accepted": 1, "angle_from_the_leaving_atom": 88}, {"atoms": "Si2–O7", "group": "O(P)", "length_ang": 1.827, "bond_order": 0.45, "charge": -0.97, "hydrogen_bonds_accepted": 0, "angle_from_the_leaving_atom": 90}, {"atoms": "Si2–O13", "group": "OH", "length_ang": 1.752, "bond_order": 0.57, "charge": -0.89, "hydrogen_bonds_accepted": 1, "angle_from_the_leaving_atom": 92}]}, {"point": "saddle 3", "what": "Between the two ends of its descents, H22 moves from O9 to O5.", "unstable_mode_per_cm": "635i", "that_mode_mostly_changes": ["O5–H22", "O9–H22"], "free_energy_at_25_C_kJ_per_mol": {"ωB97M-V": -0.4, "PBE0-D3(BJ)": 2.4, "r²SCAN-D4": -10.0, "LC-ωPBE-D3(BJ)": -5.9, "ωB97M-V in C-PCM": -11.9}, "energy_without_thermal_terms_by_ωB97M-V_kJ_per_mol": -57.2, "note": "By ωB97M-V, with the thermal terms, it lies under a neighbouring minimum, and so is no barrier from that side.", "centre": "Si2", "centre's_charge": 1.93, "centre's_neighbours": [{"atoms": "Si2–O5", "group": "O(Si), which leaves", "length_ang": 1.847, "bond_order": 0.44, "charge": -0.93, "hydrogen_bonds_accepted": 1}, {"atoms": "Si2–F1", "group": "F", "length_ang": 1.699, "bond_order": 0.5, "charge": -0.63, "hydrogen_bonds_accepted": 0, "angle_from_the_leaving_atom": 88}, {"atoms": "Si2–F3", "group": "F", "length_ang": 1.688, "bond_order": 0.52, "charge": -0.65, "hydrogen_bonds_accepted": 0, "angle_from_the_leaving_atom": 176}, {"atoms": "Si2–F4", "group": "F", "length_ang": 1.729, "bond_order": 0.48, "charge": -0.61, "hydrogen_bonds_accepted": 1, "angle_from_the_leaving_atom": 87}, {"atoms": "Si2–O7", "group": "O(P)", "length_ang": 1.805, "bond_order": 0.48, "charge": -0.97, "hydrogen_bonds_accepted": 0, "angle_from_the_leaving_atom": 90}, {"atoms": "Si2–O13", "group": "OH", "length_ang": 1.744, "bond_order": 0.58, "charge": -0.9, "hydrogen_bonds_accepted": 1, "angle_from_the_leaving_atom": 91}], "other_changing_bonds": [{"atoms": "O5–H22", "length_ang": 1.234, "bond_order": 0.38}, {"atoms": "O9–H22", "length_ang": 1.175, "bond_order": 0.45}]}, {"point": "intermediate 4", "what": "an adduct", "molecules": "Si₂H₇PO₆F₃⁻ + 2 H₂O", "free_energy_at_25_C_kJ_per_mol": {"ωB97M-V": -4.3, "PBE0-D3(BJ)": 2.7, "r²SCAN-D4": -7.1, "LC-ωPBE-D3(BJ)": -7.7, "ωB97M-V in C-PCM": -11.1}, "energy_without_thermal_terms_by_ωB97M-V_kJ_per_mol": -69.0, "centre": "Si2", "centre's_charge": 1.94, "centre's_neighbours": [{"atoms": "Si2–O5", "group": "OH(Si), which leaves", "length_ang": 1.927, "bond_order": 0.37, "charge": -0.84, "hydrogen_bonds_accepted": 0}, {"atoms": "Si2–F1", "group": "F", "length_ang": 1.683, "bond_order": 0.53, "charge": -0.64, "hydrogen_bonds_accepted": 0, "angle_from_the_leaving_atom": 87}, {"atoms": "Si2–F3", "group": "F", "length_ang": 1.695, "bond_order": 0.51, "charge": -0.62, "hydrogen_bonds_accepted": 0, "angle_from_the_leaving_atom": 85}, {"atoms": "Si2–F4", "group": "F", "length_ang": 1.702, "bond_order": 0.5, "charge": -0.61, "hydrogen_bonds_accepted": 1, "angle_from_the_leaving_atom": 177}, {"atoms": "Si2–O7", "group": "O(P)", "length_ang": 1.765, "bond_order": 0.52, "charge": -0.99, "hydrogen_bonds_accepted": 0, "angle_from_the_leaving_atom": 88}, {"atoms": "Si2–O13", "group": "OH", "length_ang": 1.746, "bond_order": 0.57, "charge": -0.88, "hydrogen_bonds_accepted": 1, "angle_from_the_leaving_atom": 90}]}, {"point": "saddle 4", "what": "Between the two ends of its descents, Si2–O5 breaks.", "unstable_mode_per_cm": "58i", "that_mode_mostly_changes": ["Si2–O5"], "free_energy_at_25_C_kJ_per_mol": {"ωB97M-V": 9.5, "PBE0-D3(BJ)": 14.6, "r²SCAN-D4": 8.6, "LC-ωPBE-D3(BJ)": 8.4, "ωB97M-V in C-PCM": 2.6}, "energy_without_thermal_terms_by_ωB97M-V_kJ_per_mol": -51.5, "centre": "Si2", "centre's_charge": 2.0, "centre's_neighbours": [{"atoms": "Si2–O5", "group": "OH(Si), which leaves", "length_ang": 2.987, "bond_order": 0.05, "charge": -0.92, "hydrogen_bonds_accepted": 0}, {"atoms": "Si2–F1", "group": "F", "length_ang": 1.641, "bond_order": 0.59, "charge": -0.6, "hydrogen_bonds_accepted": 0, "angle_from_the_leaving_atom": 71}, {"atoms": "Si2–F3", "group": "F", "length_ang": 1.643, "bond_order": 0.56, "charge": -0.59, "hydrogen_bonds_accepted": 1, "angle_from_the_leaving_atom": 174}, {"atoms": "Si2–F4", "group": "F", "length_ang": 1.683, "bond_order": 0.54, "charge": -0.63, "hydrogen_bonds_accepted": 0, "angle_from_the_leaving_atom": 90}, {"atoms": "Si2–O7", "group": "O(P)", "length_ang": 1.752, "bond_order": 0.53, "charge": -0.99, "hydrogen_bonds_accepted": 0, "angle_from_the_leaving_atom": 81}, {"atoms": "Si2–O13", "group": "OH", "length_ang": 1.684, "bond_order": 0.66, "charge": -0.87, "hydrogen_bonds_accepted": 1, "angle_from_the_leaving_atom": 75}]}, {"point": "the products' complex", "molecules": "SiH₃PO₅F₃⁻ + SiH₄O + 2 H₂O", "free_energy_at_25_C_kJ_per_mol": {"ωB97M-V": -5.1, "PBE0-D3(BJ)": -2.1, "r²SCAN-D4": -7.4, "LC-ωPBE-D3(BJ)": -5.8, "ωB97M-V in C-PCM": -6.6}, "energy_without_thermal_terms_by_ωB97M-V_kJ_per_mol": -70.9, "centre": "Si2", "centre's_charge": 2.01, "centre's_neighbours": [{"atoms": "Si2–O5", "group": "OH(Si), which leaves", "length_ang": 3.873, "bond_order": 0, "charge": -0.9, "hydrogen_bonds_accepted": 1}, {"atoms": "Si2–F1", "group": "F", "length_ang": 1.677, "bond_order": 0.53, "charge": -0.64, "hydrogen_bonds_accepted": 0}, {"atoms": "Si2–F3", "group": "F", "length_ang": 1.634, "bond_order": 0.61, "charge": -0.6, "hydrogen_bonds_accepted": 0}, {"atoms": "Si2–F4", "group": "F", "length_ang": 1.725, "bond_order": 0.48, "charge": -0.61, "hydrogen_bonds_accepted": 1}, {"atoms": "Si2–O7", "group": "O(P)", "length_ang": 1.681, "bond_order": 0.62, "charge": -0.98, "hydrogen_bonds_accepted": 0}, {"atoms": "Si2–O13", "group": "OH", "length_ang": 1.669, "bond_order": 0.7, "charge": -0.89, "hydrogen_bonds_accepted": 1}]}], "barrier": {"at_25_C_kJ_per_mol": {"ωB97M-V": 28.5, "PBE0-D3(BJ)": 30.0, "r²SCAN-D4": 29.8, "LC-ωPBE-D3(BJ)": 30.7, "ωB97M-V in C-PCM": 28.5}, "range_over_the_methods_kJ_per_mol": 2.2, "that_range_as_percent_of_ωB97M-V's_barrier": 8, "by_ωB97M-V_it_runs": "from intermediate 1 to saddle 4", "its_parts_by_ωB97M-V_kJ_per_mol": {"energy_in_a_vacuum": 48.7, "the_continuum": -19.8, "zero_point_energy": -1.5, "thermal_enthalpy": -1.6, "minus_T_times_entropy": 2.7}, "the_same_rise_by_the_structures'_B3LYP-D4_kJ_per_mol": 34.6}, "rates": [{"celsius": 25, "barrier_by_ωB97M-V_kJ_per_mol": 28.5, "log10_of_the_rate_per_second_with_1_mol_per_L_of_etchant": {"ωB97M-V": 7.8, "PBE0-D3(BJ)": 7.5, "r²SCAN-D4": 7.6, "LC-ωPBE-D3(BJ)": 7.4, "ωB97M-V in C-PCM": 7.8}}, {"celsius": 80, "barrier_by_ωB97M-V_kJ_per_mol": 32.9, "log10_of_the_rate_per_second_with_1_mol_per_L_of_etchant": {"ωB97M-V": 8.0, "PBE0-D3(BJ)": 7.6, "r²SCAN-D4": 8.3, "LC-ωPBE-D3(BJ)": 7.8, "ωB97M-V in C-PCM": 7.4}}, {"celsius": 160, "barrier_by_ωB97M-V_kJ_per_mol": 46.8, "log10_of_the_rate_per_second_with_1_mol_per_L_of_etchant": {"ωB97M-V": 7.3, "PBE0-D3(BJ)": 7.0, "r²SCAN-D4": 7.5, "LC-ωPBE-D3(BJ)": 7.1, "ωB97M-V in C-PCM": 6.8}}], "another_path": {"mechanism": "associative: the centre takes a new group, and the bond breaks afterwards", "points": ["the reactants' complex", {"point": "saddle 5", "what": "Between the two ends of its descents, Si2–O7 forms.", "unstable_mode_per_cm": "141i", "that_mode_mostly_changes": ["Si2–O7"], "free_energy_at_25_C_kJ_per_mol": {"ωB97M-V": 32.4, "PBE0-D3(BJ)": 37.9, "r²SCAN-D4": 31.3, "LC-ωPBE-D3(BJ)": 35.1, "ωB97M-V in C-PCM": 34.2}, "energy_without_thermal_terms_by_ωB97M-V_kJ_per_mol": -25.6, "centre": "Si2", "centre's_charge": 2.07, "centre's_neighbours": [{"atoms": "Si2–O5", "group": "O(Si), which leaves", "length_ang": 1.595, "bond_order": 0.77, "charge": -1.02, "hydrogen_bonds_accepted": 0}, {"atoms": "Si2–F1", "group": "F", "length_ang": 1.631, "bond_order": 0.59, "charge": -0.61, "hydrogen_bonds_accepted": 0, "angle_from_the_leaving_atom": 100}, {"atoms": "Si2–F3", "group": "F", "length_ang": 1.602, "bond_order": 0.63, "charge": -0.58, "hydrogen_bonds_accepted": 0, "angle_from_the_leaving_atom": 119}, {"atoms": "Si2–F4", "group": "F", "length_ang": 1.599, "bond_order": 0.64, "charge": -0.57, "hydrogen_bonds_accepted": 0, "angle_from_the_leaving_atom": 120}, {"atoms": "Si2–O7", "group": "OH(P)", "length_ang": 2.222, "bond_order": 0.23, "charge": -0.84, "hydrogen_bonds_accepted": 0, "angle_from_the_leaving_atom": 86}]}, {"point": "intermediate 5", "what": "an adduct", "molecules": "Si₂H₅PO₅F₃⁻ + 3 H₂O", "free_energy_at_25_C_kJ_per_mol": {"ωB97M-V": 29.7, "PBE0-D3(BJ)": 33.2, "r²SCAN-D4": 25.6, "LC-ωPBE-D3(BJ)": 29.2, "ωB97M-V in C-PCM": 32.1}, "energy_without_thermal_terms_by_ωB97M-V_kJ_per_mol": -28.7, "centre": "Si2", "centre's_charge": 2.04, "centre's_neighbours": [{"atoms": "Si2–O5", "group": "O(Si), which leaves", "length_ang": 1.617, "bond_order": 0.73, "charge": -1.02, "hydrogen_bonds_accepted": 0}, {"atoms": "Si2–F1", "group": "F", "length_ang": 1.663, "bond_order": 0.56, "charge": -0.63, "hydrogen_bonds_accepted": 0, "angle_from_the_leaving_atom": 95}, {"atoms": "Si2–F3", "group": "F", "length_ang": 1.621, "bond_order": 0.6, "charge": -0.59, "hydrogen_bonds_accepted": 0, "angle_from_the_leaving_atom": 119}, {"atoms": "Si2–F4", "group": "F", "length_ang": 1.618, "bond_order": 0.61, "charge": -0.59, "hydrogen_bonds_accepted": 0, "angle_from_the_leaving_atom": 121}, {"atoms": "Si2–O7", "group": "OH(P)", "length_ang": 1.933, "bond_order": 0.37, "charge": -0.83, "hydrogen_bonds_accepted": 0, "angle_from_the_leaving_atom": 91}]}, {"point": "saddle 6", "what": "Between the two ends of its descents, H24 moves from O7 to O14.", "unstable_mode_per_cm": "546i", "that_mode_mostly_changes": ["O14–H24", "O7–H24"], "free_energy_at_25_C_kJ_per_mol": {"ωB97M-V": 31.8, "PBE0-D3(BJ)": 32.2, "r²SCAN-D4": 23.0, "LC-ωPBE-D3(BJ)": 28.3, "ωB97M-V in C-PCM": 38.2}, "energy_without_thermal_terms_by_ωB97M-V_kJ_per_mol": -23.7, "centre": "Si2", "centre's_charge": 2.03, "centre's_neighbours": [{"atoms": "Si2–O5", "group": "O(Si), which leaves", "length_ang": 1.626, "bond_order": 0.72, "charge": -1.02, "hydrogen_bonds_accepted": 0}, {"atoms": "Si2–F1", "group": "F", "length_ang": 1.63, "bond_order": 0.59, "charge": -0.6, "hydrogen_bonds_accepted": 0, "angle_from_the_leaving_atom": 119}, {"atoms": "Si2–F3", "group": "F", "length_ang": 1.675, "bond_order": 0.55, "charge": -0.64, "hydrogen_bonds_accepted": 0, "angle_from_the_leaving_atom": 94}, {"atoms": "Si2–F4", "group": "F", "length_ang": 1.625, "bond_order": 0.6, "charge": -0.59, "hydrogen_bonds_accepted": 0, "angle_from_the_leaving_atom": 121}, {"atoms": "Si2–O7", "group": "OH(P)", "length_ang": 1.867, "bond_order": 0.43, "charge": -0.88, "hydrogen_bonds_accepted": 0, "angle_from_the_leaving_atom": 93}], "other_changing_bonds": [{"atoms": "O7–H24", "length_ang": 1.182, "bond_order": 0.44}, {"atoms": "O14–H24", "length_ang": 1.24, "bond_order": 0.39}]}, "intermediate 1", "saddle 1", "intermediate 2", "saddle 2", "intermediate 3", "saddle 3", "intermediate 4", "saddle 4", "the products' complex"], "barrier_at_25_C_kJ_per_mol": {"ωB97M-V": 32.4, "PBE0-D3(BJ)": 37.9, "r²SCAN-D4": 31.3, "LC-ωPBE-D3(BJ)": 35.1, "ωB97M-V in C-PCM": 38.2}}, "other_minima": [{"point": "intermediate 6", "what": "an adduct", "molecules": "Si₂H₇PO₆F₃⁻ + 2 H₂O", "free_energy_at_25_C_kJ_per_mol": {"ωB97M-V": 10.8, "PBE0-D3(BJ)": 15.3, "r²SCAN-D4": 5.3, "LC-ωPBE-D3(BJ)": 5.2, "ωB97M-V in C-PCM": 10.1}, "energy_without_thermal_terms_by_ωB97M-V_kJ_per_mol": -56.7, "centre": "Si2", "centre's_charge": 1.95, "centre's_neighbours": [{"atoms": "Si2–O5", "group": "OH(Si), which leaves", "length_ang": 1.883, "bond_order": 0.4, "charge": -0.84, "hydrogen_bonds_accepted": 0}, {"atoms": "Si2–F1", "group": "F", "length_ang": 1.663, "bond_order": 0.55, "charge": -0.63, "hydrogen_bonds_accepted": 0, "angle_from_the_leaving_atom": 90}, {"atoms": "Si2–F3", "group": "F", "length_ang": 1.673, "bond_order": 0.53, "charge": -0.63, "hydrogen_bonds_accepted": 0, "angle_from_the_leaving_atom": 88}, {"atoms": "Si2–F4", "group": "F", "length_ang": 1.693, "bond_order": 0.52, "charge": -0.6, "hydrogen_bonds_accepted": 1, "angle_from_the_leaving_atom": 175}, {"atoms": "Si2–O7", "group": "O(P)", "length_ang": 1.732, "bond_order": 0.56, "charge": -1.0, "hydrogen_bonds_accepted": 0, "angle_from_the_leaving_atom": 88}, {"atoms": "Si2–O13", "group": "OH₂", "length_ang": 1.871, "bond_order": 0.41, "charge": -0.71, "hydrogen_bonds_accepted": 0, "angle_from_the_leaving_atom": 85}]}], "ways_into_side_wells": [{"from": "the reactants' complex", "to": "an adduct", "point": "held point 2", "what": "No lower saddle was found for this part, in which Si2–O13 forms and H22 moves from O13 to O7. In its place this is the structure relaxed with Si2–O13 held apart, from which DFT falls to the bonded side when it's let go.", "force_left_on_that_bond_eV_per_ang": 0.06, "free_energy_at_25_C_kJ_per_mol": {"ωB97M-V": 36.1, "PBE0-D3(BJ)": 38.1, "r²SCAN-D4": 34.9, "LC-ωPBE-D3(BJ)": 38.3, "ωB97M-V in C-PCM": 42.2}, "energy_without_thermal_terms_by_ωB97M-V_kJ_per_mol": -20.7, "centre": "Si2", "centre's_charge": 2.13, "centre's_neighbours": [{"atoms": "Si2–O5", "group": "O(Si), which leaves", "length_ang": 1.588, "bond_order": 0.79, "charge": -1.01, "hydrogen_bonds_accepted": 1}, {"atoms": "Si2–F1", "group": "F", "length_ang": 1.586, "bond_order": 0.66, "charge": -0.57, "hydrogen_bonds_accepted": 0, "angle_from_the_leaving_atom": 111}, {"atoms": "Si2–F3", "group": "F", "length_ang": 1.583, "bond_order": 0.67, "charge": -0.56, "hydrogen_bonds_accepted": 0, "angle_from_the_leaving_atom": 113}, {"atoms": "Si2–F4", "group": "F", "length_ang": 1.58, "bond_order": 0.67, "charge": -0.56, "hydrogen_bonds_accepted": 0, "angle_from_the_leaving_atom": 111}, {"atoms": "Si2–O13", "group": "OH₂", "length_ang": 3.368, "bond_order": 0, "charge": -0.8, "hydrogen_bonds_accepted": 1, "angle_from_the_leaving_atom": 76}]}, {"from": "intermediate 2", "to": "an adduct", "point": "saddle 7", "what": "Between the two ends of its descents, Si2–O7 breaks and H23 moves from O13 to O9.", "unstable_mode_per_cm": "50i", "that_mode_mostly_changes": ["Si2–O7"], "free_energy_at_25_C_kJ_per_mol": {"ωB97M-V": 16.0, "PBE0-D3(BJ)": 23.9, "r²SCAN-D4": 13.7, "LC-ωPBE-D3(BJ)": 15.2, "ωB97M-V in C-PCM": 10.3}, "energy_without_thermal_terms_by_ωB97M-V_kJ_per_mol": -45.3, "centre": "Si2", "centre's_charge": 1.97, "centre's_neighbours": [{"atoms": "Si2–O5", "group": "O(Si), which leaves", "length_ang": 1.719, "bond_order": 0.58, "charge": -1.01, "hydrogen_bonds_accepted": 1}, {"atoms": "Si2–F1", "group": "F", "length_ang": 1.665, "bond_order": 0.55, "charge": -0.62, "hydrogen_bonds_accepted": 0, "angle_from_the_leaving_atom": 89}, {"atoms": "Si2–F3", "group": "F", "length_ang": 1.684, "bond_order": 0.54, "charge": -0.63, "hydrogen_bonds_accepted": 0, "angle_from_the_leaving_atom": 165}, {"atoms": "Si2–F4", "group": "F", "length_ang": 1.648, "bond_order": 0.56, "charge": -0.62, "hydrogen_bonds_accepted": 0, "angle_from_the_leaving_atom": 99}, {"atoms": "Si2–O7", "group": "O(P)", "length_ang": 2.591, "bond_order": 0.13, "charge": -1.05, "hydrogen_bonds_accepted": 0, "angle_from_the_leaving_atom": 85}, {"atoms": "Si2–O13", "group": "OH", "length_ang": 1.731, "bond_order": 0.59, "charge": -0.87, "hydrogen_bonds_accepted": 1, "angle_from_the_leaving_atom": 88}]}, {"from": "intermediate 3", "to": "an adduct", "point": "saddle 8", "what": "Between the two ends of its descents, Si2–O7 breaks, H20 moves from O14 to O12 and H23 moves from O12 to O7.", "unstable_mode_per_cm": "308i", "that_mode_mostly_changes": ["O12–H23", "O7–H23"], "free_energy_at_25_C_kJ_per_mol": {"ωB97M-V": 21.9, "PBE0-D3(BJ)": 25.3, "r²SCAN-D4": 13.1, "LC-ωPBE-D3(BJ)": 18.4, "ωB97M-V in C-PCM": 15.3}, "energy_without_thermal_terms_by_ωB97M-V_kJ_per_mol": -36.0, "centre": "Si2", "centre's_charge": 1.95, "centre's_neighbours": [{"atoms": "Si2–O5", "group": "O(Si), which leaves", "length_ang": 1.739, "bond_order": 0.55, "charge": -1.02, "hydrogen_bonds_accepted": 1}, {"atoms": "Si2–F1", "group": "F", "length_ang": 1.667, "bond_order": 0.54, "charge": -0.62, "hydrogen_bonds_accepted": 0, "angle_from_the_leaving_atom": 96}, {"atoms": "Si2–F3", "group": "F", "length_ang": 1.678, "bond_order": 0.54, "charge": -0.63, "hydrogen_bonds_accepted": 0, "angle_from_the_leaving_atom": 90}, {"atoms": "Si2–F4", "group": "F", "length_ang": 1.686, "bond_order": 0.53, "charge": -0.63, "hydrogen_bonds_accepted": 0, "angle_from_the_leaving_atom": 169}, {"atoms": "Si2–O7", "group": "OH(P)", "length_ang": 2.175, "bond_order": 0.24, "charge": -0.87, "hydrogen_bonds_accepted": 0, "angle_from_the_leaving_atom": 86}, {"atoms": "Si2–O13", "group": "OH", "length_ang": 1.749, "bond_order": 0.57, "charge": -0.87, "hydrogen_bonds_accepted": 1, "angle_from_the_leaving_atom": 89}], "other_changing_bonds": [{"atoms": "O7–H23", "length_ang": 1.147, "bond_order": 0.47}, {"atoms": "O12–H23", "length_ang": 1.275, "bond_order": 0.35}, {"atoms": "O14–H20", "length_ang": 1.641, "bond_order": 0.14}]}, {"from": "intermediate 4", "to": "intermediate 6", "point": "saddle 9", "what": "Between the two ends of its descents, H19 moves from O10 to O13.", "unstable_mode_per_cm": "755i", "that_mode_mostly_changes": ["O10–H19", "O13–H19"], "free_energy_at_25_C_kJ_per_mol": {"ωB97M-V": 3.6, "PBE0-D3(BJ)": 8.9, "r²SCAN-D4": -4.2, "LC-ωPBE-D3(BJ)": -1.4, "ωB97M-V in C-PCM": -0.7}, "energy_without_thermal_terms_by_ωB97M-V_kJ_per_mol": -53.3, "note": "By ωB97M-V, with the thermal terms, it lies under a neighbouring minimum, and so is no barrier from that side.", "centre": "Si2", "centre's_charge": 1.94, "centre's_neighbours": [{"atoms": "Si2–O5", "group": "OH(Si), which leaves", "length_ang": 1.848, "bond_order": 0.43, "charge": -0.84, "hydrogen_bonds_accepted": 0}, {"atoms": "Si2–F1", "group": "F", "length_ang": 1.68, "bond_order": 0.52, "charge": -0.64, "hydrogen_bonds_accepted": 0, "angle_from_the_leaving_atom": 91}, {"atoms": "Si2–F3", "group": "F", "length_ang": 1.685, "bond_order": 0.52, "charge": -0.62, "hydrogen_bonds_accepted": 0, "angle_from_the_leaving_atom": 87}, {"atoms": "Si2–F4", "group": "F", "length_ang": 1.701, "bond_order": 0.49, "charge": -0.63, "hydrogen_bonds_accepted": 1, "angle_from_the_leaving_atom": 90}, {"atoms": "Si2–O7", "group": "O(P)", "length_ang": 1.764, "bond_order": 0.53, "charge": -1.0, "hydrogen_bonds_accepted": 0, "angle_from_the_leaving_atom": 88}, {"atoms": "Si2–O13", "group": "OH₂", "length_ang": 1.814, "bond_order": 0.49, "charge": -0.77, "hydrogen_bonds_accepted": 0, "angle_from_the_leaving_atom": 178}], "other_changing_bonds": [{"atoms": "O10–H19", "length_ang": 1.237, "bond_order": 0.4}, {"atoms": "O13–H19", "length_ang": 1.191, "bond_order": 0.43}]}], "net_reaction": {"about": "That bond's reaction with the neutral reagent, between separate molecules in the continuum with no explicit water, each at 1 mol/L but for water, which is pure. Against eight measured equilibria, ωB97M-V's net reactions are 28 kJ/mol (109%) too favourable for the four in which HF replaces a borate's OH, and 6 (47%) off on average for the rest.", "smiles": "F[Si](F)(F)O[SiH3] + O=P(O)(O)O >> O=P(O)(O)O[Si](F)(F)F + O[SiH3]", "free_energy_at_25_C_kJ_per_mol": {"ωB97M-V": 25.9, "PBE0-D3(BJ)": 25.7, "r²SCAN-D4": 24.9, "LC-ωPBE-D3(BJ)": 26.6, "CCSD(T)": 26.6, "ωB97M-V in C-PCM": 27.4}, "energy_without_thermal_terms_by_ωB97M-V_kJ_per_mol": 24.5}, "other_saddles_or_held_points": {"about": "These are the structures' own B3LYP-D4 energies, with no thermal terms, above the reactants' complex. None is on the paths above.", "list": [{"between": ["intermediate 6", "intermediate 2"], "is_a_saddle": true, "energy_kJ_per_mol": -13.4, "changing_bonds_ang": ["O–H 1.14", "O–H 1.63", "O–H 1.29"]}, {"between": ["intermediate 1", "an adduct"], "is_a_saddle": true, "energy_kJ_per_mol": -1.2, "changing_bonds_ang": ["O–H 1.15", "O–H 1.62", "O–H 1.28"]}, {"between": ["intermediate 4", "intermediate 2"], "is_a_saddle": true, "energy_kJ_per_mol": 7.5, "changing_bonds_ang": ["O–H 1.02", "O–H 1.26", "O–H 1.46", "O–H 1.17", "O–H 1.05"]}, {"between": ["the products' complex", "an adduct"], "is_a_saddle": true, "energy_kJ_per_mol": 9.8, "changing_bonds_ang": ["Si–O 2.34"]}, {"between": ["the products' complex", "intermediate 2"], "is_a_saddle": true, "energy_kJ_per_mol": 10.6, "changing_bonds_ang": ["Si–O 2.93"]}]}, "starts_in_the_search": 8703, "series": ["Si–OSiH₃, with OH or F on the centre, in which what changes is the number of F groups on the centre", "Si–OSiH₃, with F or OSiH₃ on the centre, in which what changes is the number of OSiH₃ groups on the centre", "SiF₃ bound to another Si through O, in which what changes is the group that leaves", "Si–OSiH₃, with F or CH₃ on the centre, in which what changes is the number of CH₃ groups on the centre", "SiF₃ bound to SiH₃ through a bridge, in which what changes is the bridge", "SiF₃–OSiH₃ with each etchant"], "structures_ang": {"the separate cluster": ["F -0.840 -1.371 2.127", "Si -1.008 -0.107 1.184", "F -0.867 1.173 2.108", "F -2.503 -0.129 0.655", "O 0.038 -0.112 0.014", "Si 1.081 0.096 -1.262", "H 1.416 1.532 -1.351", "H 0.395 -0.367 -2.486", "H 2.287 -0.714 -0.989"], "the reactants' complex": ["F -3.077 0.081 -3.011", "Si -1.716 0.073 -2.177", "F -1.089 1.503 -2.447", "F -2.207 -0.023 -0.673", "O -0.849 -1.145 -2.691", "Si 0.637 -1.882 -2.858", "O 0.592 0.070 -0.577", "P 1.371 1.386 -0.075", "O 0.207 2.411 0.339", "O 2.186 1.026 1.146", "O 2.074 1.976 -1.253", "O 0.828 0.015 3.185", "O -1.259 1.618 2.437", "O -0.094 -1.704 1.278", "H 0.965 -2.623 -1.625", "H 0.476 -2.829 -3.983", "H 1.667 -0.878 -3.188", "H -0.355 2.115 1.113", "H 1.437 0.412 2.496", "H 1.337 -0.078 4.003", "H 0.171 -1.233 2.103", "H -0.601 1.014 2.857", "H -1.978 1.039 2.140", "H 0.340 -0.581 0.144", "H -1.061 -1.763 1.317"], "held point 1": ["F -1.837 0.363 -2.695", "Si -1.423 -1.132 -2.372", "F 0.158 -1.189 -2.294", "F -1.821 -1.976 -3.658", "O -2.134 -1.727 -1.100", "Si -2.674 -1.778 0.474", "O -0.664 0.589 0.420", "P -0.358 2.012 0.016", "O 0.423 2.740 1.219", "O 0.684 2.010 -1.208", "O -1.494 2.899 -0.379", "O 1.363 -0.959 1.027", "O 2.179 1.175 2.525", "O 2.765 0.336 -0.911", "H -1.536 -2.016 1.381", "H -3.399 -0.534 0.795", "H -3.604 -2.929 0.528", "H 1.073 2.158 1.709", "H 1.455 1.381 -1.107", "H 0.522 -0.464 0.794", "H 1.115 -1.877 1.209", "H 1.963 0.293 2.140", "H 1.955 1.105 3.465", "H 2.916 -0.184 -1.715", "H 2.375 -0.296 -0.261"], "intermediate 1": ["F 1.904 0.444 1.479", "Si 0.305 0.042 1.883", "F -1.334 -0.260 2.328", "F 0.554 0.647 3.376", "O 0.569 -1.545 1.554", "Si -0.316 -2.938 1.539", "O -0.216 1.091 0.663", "P -1.486 1.227 -0.244", "O -1.364 2.378 -1.168", "O -1.718 -0.161 -0.917", "O -2.738 1.427 0.705", "O 0.309 -1.291 -1.936", "O 2.314 0.379 -1.303", "O 1.154 2.687 -2.268", "H -1.495 -2.819 0.650", "H -0.764 -3.287 2.909", "H 0.576 -4.006 1.031", "H -2.710 0.817 1.471", "H -0.897 -0.611 -1.368", "H 0.265 -1.342 -2.903", "H 1.090 -0.699 -1.732", "H 2.261 0.433 -0.329", "H 1.951 1.240 -1.625", "H 0.246 2.645 -1.885", "H 1.540 3.501 -1.911"], "saddle 1": ["F 1.801 0.283 -1.444", "Si 1.577 0.223 0.229", "F 3.216 0.307 0.387", "F 1.509 -0.308 1.834", "O 1.020 1.756 0.439", "Si -0.194 2.595 1.154", "O 0.186 -0.737 -0.110", "P -0.726 -1.733 0.663", "O -2.046 -1.834 -0.154", "O -0.090 -3.055 0.898", "O -1.185 -1.013 2.012", "O -0.490 0.749 -2.939", "O 2.509 -2.543 -0.046", "O -2.691 0.260 -1.444", "H -1.498 2.260 0.531", "H 0.080 4.038 0.967", "H -0.265 2.291 2.605", "H 0.330 0.590 -2.427", "H 3.151 -2.647 0.671", "H -1.888 0.490 -1.985", "H -2.332 -0.974 -0.658", "H 1.666 -2.885 0.323", "H -0.428 -0.771 2.577", "H -0.413 1.660 -3.260", "H -2.798 0.999 -0.824"], "intermediate 2": ["F 0.404 -1.247 -1.866", "Si -0.802 -0.717 -0.791", "F -1.791 -0.201 -2.043", "F -1.559 -2.229 -0.793", "O 0.120 -1.178 0.624", "Si 0.466 -2.674 1.221", "O -0.109 0.916 -0.749", "P 0.720 1.862 0.137", "O 1.052 1.058 1.462", "O 2.084 2.127 -0.609", "O 0.057 3.160 0.440", "O -2.606 2.448 0.570", "O -2.190 -0.113 0.380", "O 2.886 -0.109 -1.713", "H -0.716 -3.294 1.871", "H 0.975 -3.587 0.169", "H 1.522 -2.486 2.246", "H -1.698 2.839 0.517", "H 2.473 1.286 -1.021", "H -2.080 -0.412 1.298", "H -3.085 2.805 -0.195", "H 0.777 0.096 1.326", "H -2.368 0.890 0.421", "H 3.436 -0.648 -1.123", "H 2.032 -0.591 -1.781"], "saddle 2": ["F -0.851 -2.116 0.659", "Si 0.236 -0.836 0.816", "F 0.523 -1.240 2.442", "F 1.526 -1.849 0.308", "O -1.061 0.286 1.329", "Si -1.701 0.420 2.850", "O -0.085 -0.401 -0.888", "P 0.449 0.609 -1.928", "O 1.703 1.281 -1.312", "O -0.633 1.582 -2.335", "O 0.885 -0.199 -3.211", "O -2.210 1.703 -0.405", "O 1.471 0.497 0.947", "O 2.274 -2.235 -2.288", "H -2.837 1.368 2.728", "H -2.218 -0.872 3.361", "H -0.724 0.980 3.815", "H -1.743 1.086 0.315", "H 1.702 0.991 -0.188", "H -1.590 1.693 -1.271", "H -3.062 1.294 -0.639", "H 1.188 1.218 1.529", "H 1.474 -0.983 -2.965", "H 3.236 -2.127 -2.335", "H 2.051 -2.151 -1.334"], "intermediate 3": ["F -1.502 -2.351 -0.873", "Si -0.881 -0.768 -0.853", "F -1.695 -0.374 -2.286", "F 0.469 -1.259 -1.827", "O 0.103 -1.178 0.597", "Si 0.210 -2.620 1.380", "O -0.187 0.922 -0.856", "P 0.758 1.773 -0.029", "O 1.336 0.902 1.126", "O 1.913 2.336 -0.902", "O 0.049 3.023 0.546", "O -2.188 2.178 1.376", "O -2.196 -0.160 0.131", "O 2.577 0.366 -2.416", "H -1.093 -3.041 1.953", "H 0.727 -3.702 0.507", "H 1.170 -2.422 2.497", "H -0.882 2.763 0.950", "H 2.286 1.605 -1.524", "H -2.697 -0.862 0.567", "H -2.195 2.016 2.332", "H 0.901 -0.050 1.049", "H -2.225 1.267 0.944", "H 1.848 -0.274 -2.236", "H 3.392 -0.090 -2.154"], "saddle 3": ["F -1.459 -2.338 -0.838", "Si -0.875 -0.743 -0.871", "F -1.698 -0.391 -2.302", "F 0.479 -1.247 -1.820", "O 0.143 -1.153 0.615", "Si 0.219 -2.603 1.418", "O -0.192 0.927 -0.866", "P 0.768 1.754 -0.013", "O 1.325 0.867 1.110", "O 1.907 2.338 -0.903", "O 0.053 3.015 0.551", "O -2.192 2.166 1.417", "O -2.176 -0.157 0.133", "O 2.585 0.376 -2.444", "H -1.101 -2.980 1.975", "H 0.725 -3.685 0.544", "H 1.174 -2.395 2.534", "H -0.864 2.760 0.966", "H 2.283 1.620 -1.529", "H -2.768 -0.856 0.440", "H -2.185 1.991 2.371", "H 0.813 -0.184 0.981", "H -2.229 1.264 0.976", "H 1.862 -0.267 -2.255", "H 3.405 -0.077 -2.189"], "intermediate 4": ["F -0.991 -2.094 0.605", "Si 0.243 -0.955 0.709", "F 0.424 -1.279 2.362", "F 1.389 -2.126 0.247", "O -1.108 0.304 1.260", "Si -1.488 0.702 2.857", "O -0.096 -0.493 -0.960", "P 0.231 0.593 -2.009", "O 1.187 1.630 -1.300", "O -0.973 1.250 -2.591", "O 1.052 -0.105 -3.161", "O -2.719 1.229 -0.496", "O 1.455 0.298 0.804", "O 2.758 -1.778 -2.094", "H -2.521 1.756 2.748", "H -2.035 -0.469 3.573", "H -0.282 1.227 3.524", "H -2.193 1.278 -1.336", "H 1.432 1.262 -0.371", "H -3.435 0.600 -0.675", "H -1.756 0.646 0.532", "H 1.713 0.567 1.695", "H 1.764 -0.735 -2.810", "H 3.613 -1.367 -1.890", "H 2.335 -1.939 -1.222"], "saddle 4": ["F -1.787 1.131 1.495", "Si -0.852 1.441 0.182", "F -0.107 2.867 0.514", "F -2.191 2.152 -0.548", "O -2.126 -1.241 -0.145", "Si -1.975 -1.900 -1.649", "O 0.387 0.461 0.941", "P 1.646 -0.394 0.672", "O 1.764 -0.537 -0.901", "O 2.896 0.433 1.154", "O 1.639 -1.713 1.358", "O -0.899 -2.608 1.815", "O -0.323 0.896 -1.321", "O 2.731 2.938 0.422", "H -2.503 -0.910 -2.616", "H -0.567 -2.229 -1.981", "H -2.773 -3.151 -1.764", "H -1.162 -2.322 2.703", "H 2.892 1.400 0.851", "H -0.830 1.202 -2.086", "H 0.041 -2.314 1.715", "H -1.704 -1.727 0.615", "H 1.016 -0.032 -1.339", "H 3.023 3.082 -0.492", "H 1.764 3.074 0.403"], "the products' complex": ["F 1.601 -0.951 2.643", "Si 0.931 0.425 1.957", "F 2.086 1.338 2.665", "F 0.285 1.878 1.289", "O -0.919 1.938 -1.091", "Si 0.045 2.545 -2.301", "O 1.199 -0.121 0.389", "P 1.576 -1.413 -0.418", "O 0.879 -1.206 -1.811", "O 0.871 -2.634 0.290", "O 3.026 -1.647 -0.566", "O -1.642 -0.717 -1.446", "O -0.534 0.080 2.679", "O -1.561 -1.983 1.086", "H -0.005 4.029 -2.320", "H -0.498 2.014 -3.571", "H 1.451 2.113 -2.118", "H -1.776 -1.127 -0.565", "H -0.082 -2.483 0.578", "H -0.530 1.925 -0.186", "H -1.546 0.247 -1.274", "H -1.365 -1.334 1.799", "H -0.128 -1.040 -1.742", "H -1.207 0.768 2.564", "H -2.157 -2.645 1.470"], "saddle 5": ["F -3.535 -0.182 -2.658", "Si -2.153 -0.089 -1.795", "F -2.404 -1.396 -0.903", "F -2.479 1.305 -1.081", "O -1.082 -0.146 -2.975", "Si 0.424 -0.246 -3.649", "O -0.410 -0.011 -0.420", "P 0.609 1.231 -0.129", "O -0.115 2.066 1.026", "O 1.896 0.644 0.384", "O 0.625 2.071 -1.359", "O 1.796 -0.834 2.580", "O -0.052 0.969 3.456", "O -0.244 -2.013 1.228", "H 0.770 1.055 -4.260", "H 1.434 -0.653 -2.652", "H 0.338 -1.278 -4.710", "H -0.084 1.657 1.941", "H 1.968 -0.284 1.762", "H 2.651 -1.165 2.892", "H 0.494 -1.749 1.831", "H 0.671 0.307 3.345", "H 0.270 1.594 4.123", "H -0.356 -0.793 0.232", "H -1.032 -2.060 1.790"], "intermediate 5": ["F -3.452 -0.067 -2.449", "Si -2.032 0.005 -1.587", "F -2.429 -1.301 -0.713", "F -2.396 1.472 -1.010", "O -1.067 -0.168 -2.874", "Si 0.424 -0.359 -3.545", "O -0.506 0.070 -0.402", "P 0.574 1.309 -0.141", "O -0.109 2.142 1.026", "O 1.834 0.650 0.334", "O 0.584 2.135 -1.375", "O 1.750 -0.821 2.536", "O -0.153 0.941 3.383", "O -0.081 -2.015 0.950", "H 0.805 0.879 -4.261", "H 1.440 -0.700 -2.525", "H 0.323 -1.472 -4.519", "H -0.119 1.697 1.931", "H 1.936 -0.254 1.737", "H 2.603 -1.133 2.874", "H 0.587 -1.759 1.635", "H 0.580 0.287 3.284", "H 0.120 1.529 4.103", "H -0.335 -0.798 0.166", "H -0.879 -2.267 1.441"], "saddle 6": ["F -2.302 -1.313 -0.712", "Si -1.819 -0.064 -1.642", "F -3.182 -0.227 -2.600", "F -2.265 1.446 -1.240", "O -0.793 -0.347 -2.871", "Si 0.738 -0.615 -3.405", "O -0.428 0.101 -0.407", "P 0.610 1.354 -0.176", "O -0.151 2.285 0.870", "O 1.839 0.756 0.452", "O 0.739 2.100 -1.457", "O 1.528 -0.605 2.679", "O -0.360 1.285 3.323", "O -0.064 -1.835 1.002", "H 1.677 -0.856 -2.287", "H 0.699 -1.822 -4.268", "H 1.190 0.540 -4.213", "H -0.245 1.901 1.794", "H 1.803 -0.057 1.886", "H 2.333 -0.959 3.085", "H 0.534 -1.526 1.748", "H 0.296 0.550 3.286", "H -1.217 0.854 3.466", "H -0.256 -0.844 0.282", "H -0.906 -2.102 1.405"], "intermediate 6": ["F -1.370 -2.219 0.140", "Si -0.107 -1.235 0.590", "F -0.078 -1.861 2.140", "F 1.096 -2.317 0.089", "O -1.330 0.060 1.199", "Si -1.225 1.095 2.541", "O -0.132 -0.447 -0.952", "P 0.436 0.826 -1.676", "O 1.471 1.461 -0.752", "O -0.688 1.714 -2.130", "O 1.152 0.256 -2.983", "O -2.797 0.938 -0.661", "O 1.204 -0.037 1.181", "O 2.606 -1.835 -2.182", "H -2.618 1.514 2.812", "H -0.659 0.343 3.672", "H -0.400 2.273 2.203", "H -3.343 1.691 -0.386", "H 1.467 0.665 0.432", "H -2.099 1.311 -1.273", "H -1.978 0.397 0.445", "H 2.003 -0.435 1.563", "H 1.773 -0.499 -2.763", "H 3.501 -1.605 -1.886", "H 2.116 -2.051 -1.361"], "held point 2": ["F -1.219 -3.130 -2.657", "Si -0.315 -1.936 -2.135", "F 0.381 -1.321 -3.418", "F 0.795 -2.591 -1.220", "O -1.174 -0.873 -1.326", "Si -2.246 0.417 -1.488", "O 0.277 1.989 0.172", "P 0.338 2.222 1.661", "O -0.805 1.342 2.382", "O 0.194 3.620 2.170", "O 1.720 1.638 2.239", "O -0.666 -1.255 1.594", "O 1.922 0.388 -1.165", "O 2.114 -0.837 1.296", "H -2.627 0.825 -0.127", "H -1.579 1.493 -2.245", "H -3.419 -0.089 -2.237", "H 1.195 -1.151 1.428", "H -0.805 0.388 2.106", "H -1.141 -1.933 2.100", "H -1.018 -1.308 0.689", "H 1.316 1.031 -0.699", "H 2.707 0.904 -1.399", "H 2.135 -0.540 0.354", "H 1.921 0.707 1.923"], "saddle 7": ["F -2.501 0.829 1.198", "Si -1.782 1.001 -0.295", "F -1.454 2.604 0.104", "F -3.124 1.324 -1.194", "O -1.763 -0.712 -0.446", "Si -1.697 -1.696 -1.765", "O 0.251 0.677 1.279", "P 1.367 -0.221 0.875", "O 1.554 -0.206 -0.692", "O 2.779 0.108 1.472", "O 1.180 -1.707 1.344", "O -1.320 -2.245 1.735", "O -0.538 1.073 -1.496", "O 3.940 2.271 0.606", "H -2.312 -2.990 -1.377", "H -2.452 -1.125 -2.907", "H -0.302 -1.954 -2.195", "H -1.633 -1.879 2.576", "H 3.212 0.955 1.124", "H -0.257 1.978 -1.696", "H 0.209 -1.961 1.537", "H -1.648 -1.625 1.035", "H 0.773 0.279 -1.130", "H 4.182 2.186 -0.331", "H 3.339 3.033 0.637"], "saddle 8": ["F -0.080 3.036 1.529", "Si 0.208 1.638 0.666", "F 0.776 0.756 1.976", "F 1.802 2.035 0.283", "O -1.380 0.966 0.885", "Si -2.738 1.679 1.477", "O 0.674 -0.202 -0.396", "P -0.372 -0.951 -1.304", "O -1.533 -1.394 -0.317", "O -0.931 0.181 -2.232", "O 0.140 -2.124 -2.048", "O 2.471 -1.475 0.610", "O -0.304 2.235 -0.896", "O 2.208 -3.559 -0.977", "H -2.608 1.989 2.923", "H -3.845 0.708 1.296", "H -3.072 2.929 0.750", "H -1.689 -0.631 0.306", "H -0.761 1.107 -1.798", "H 2.477 -2.332 0.080", "H 2.257 -1.714 1.527", "H 0.409 2.696 -1.362", "H 1.510 -0.801 0.110", "H 1.463 -3.120 -1.456", "H 2.917 -3.652 -1.632"], "saddle 9": ["F 0.628 0.690 2.210", "Si -0.550 -0.156 1.360", "F -0.667 -1.270 2.619", "F -1.761 -0.994 0.509", "O 0.739 -1.256 0.623", "Si 1.341 -2.685 1.306", "O -0.318 0.915 -0.022", "P -1.390 1.628 -0.903", "O -2.022 0.490 -1.848", "O -2.487 2.118 0.065", "O -0.792 2.656 -1.801", "O 1.692 1.776 -2.543", "O -1.858 0.898 2.044", "O 1.716 -0.759 -1.625", "H 1.961 -2.391 2.612", "H 0.261 -3.683 1.427", "H 2.361 -3.146 0.339", "H 0.818 2.171 -2.295", "H -2.273 1.571 1.153", "H -1.552 1.481 2.756", "H 2.352 2.317 -2.084", "H 1.250 -1.270 -2.305", "H -2.252 -0.303 -1.327", "H 1.112 -0.989 -0.331", "H 1.691 0.189 -1.938"]}, "run_times": ["search by a learned potential (OrbMol-v2) plus a model of solvation (25 atoms): 587 s on 32 vCPUs (AMD EPYC).", "convergence of saddles, with the descents to their ends, by B3LYP-D4 in C-PCM water, in PySCF, 20 runs (25 atoms): 229 to 1,478 s each on 16 vCPUs (AMD EPYC, Intel Xeon).", "relaxation of the lowest candidates by B3LYP-D4 in C-PCM water, in PySCF, 10 runs (25 atoms): 52 to 613 s each on 16 vCPUs (AMD EPYC, Intel Xeon).", "vibrations by B3LYP-D4 in C-PCM water, in PySCF, 19 runs (25 atoms): 454 to 1,514 s each on 32 vCPUs (AMD EPYC, Intel Xeon).", "def2-TZVPD single points in PySCF, in four functionals in SMD water, and in ωB97M-V also in C-PCM and a vacuum, 24 runs (25 atoms): 430 to 1,038 s each on 8 vCPUs (AMD EPYC, Intel Xeon).", "search by a learned potential (OrbMol-v2) plus a model of solvation, 3 runs (6 to 9 atoms): 18 to 175 s each on 4 vCPUs (AMD EPYC).", "relaxation of the lowest candidates by B3LYP-D4 in C-PCM water, in PySCF, 5 runs (6 to 16 atoms): 17 to 437 s each on 4 vCPUs (AMD EPYC).", "vibrations by B3LYP-D4 in C-PCM water, in PySCF, 3 runs (6 to 9 atoms): 21 to 130 s each on 4 vCPUs (AMD EPYC).", "search by a learned potential (OrbMol-v2) plus a model of solvation, 3 runs (11 to 16 atoms): 78 to 438 s each on 16 vCPUs (AMD EPYC, Intel Xeon).", "vibrations by B3LYP-D4 in C-PCM water, in PySCF, 2 runs (11 to 16 atoms): 85 to 207 s each on 16 vCPUs (AMD EPYC).", "def2-TZVPD single points in PySCF, in four functionals in SMD water, and in ωB97M-V also in C-PCM and a vacuum, 5 runs (6 to 16 atoms): 39 to 262 s each on 4 vCPUs (AMD EPYC)."]}